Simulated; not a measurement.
{"formula": "LaSc3(BO3)4", "space_group": "C2/c", "property": "orbital make-up of the electronic states", "method": {"name": "r²SCAN, with Löwdin's projections of the states", "program": "our DFT code", "known_error": "In our tests on 61 crystals, our DFT code and VASP agreed within 0.05 eV on a centre and 1 point on a share nine times in ten, but another choice of orbitals often changes a share by 10 to 60% of itself, and typically moves a centre by 0.1 eV, or by 0.3 for an early metal's d and 0.7 for a metal's p."}, "notes": ["Our DFT code projects the states on free atoms' orbitals, made orthogonal by Löwdin's method, and our own script averages over energy, so counts and shares are approximate.", "A shell's centre is the mean energy of the middle 80% of its filled states, over all its element's atoms, and its marks are the means around their 10% and 90% points. Its count includes its share of the bonds, so a formally empty shell has one too.", "What a shell has below the lowest energy that is counted, as in the 2s bands of N, O and F, is left out, so its count can be short.", "Energies are from the valence-band top, and states are counted down to −12 eV. A shell may have gaps between its marks, so its centre is a mean and needn't be a level. Weight in a distant band can pull a mark far out, and the centre too.", "The shares of the highest filled and the lowest empty state are means over any states that are degenerate with them. Those within 0.3 eV can differ, since a flatter band nearby can outweigh that state.", "The rest of the states lies in shells that aren't named, such as most elements' outer s, or in no orbital, as between the atoms. Most metals' empty p shells aren't projected on, so their neighbours' counts and shares take in part of that weight.", "The d shells of La and Sc are wide enough to take in part of the neighbours' states, so their weight in the filled states can be too high.", "The f shell of La is empty in the free atom, so its count is mixed in from other states, and its weight in the filled states depends much on the projection.", "r²SCAN puts the empty f levels of La too low, so their share of the lowest empty states can be too high.", "The remaining notes are on the crystal's structure and ground state.", "The gap in r²SCAN is typically 20 to 30% too narrow, by our tests."], "structure": {"cell": {"a": 7.732, "b": 9.886, "c": 12.071, "beta": 105.33}, "sites": [["La", "4e", 0, 0.0372, 0.25], ["Sc", "4e", 0, 0.575, 0.25], ["Sc", "8f", 0.0487, 0.2509, 0.5258], ["B", "8f", 0.2014, 0.3056, 0.2258], ["B", "8f", 0.246, 0.025, 0.0002], ["O", "8f", 0.0684, 0.24, 0.1468], ["O", "8f", 0.0994, 0.0922, 0.9334], ["O", "8f", 0.11, 0.4062, 0.9313], ["O", "8f", 0.1634, 0.2716, 0.7061], ["O", "8f", 0.2025, 0.4428, 0.2417], ["O", "8f", 0.245, 0.1145, 0.4934]], "relaxed_in": "r²SCAN", "starting_structure": "a measured one from the Crystallography Open Database"}, "values": {"filled_shells": {"La 5d": {"electrons_per_atom": 1.0, "centre_eV": -2.97, "lower_mark_eV": -5.4, "upper_mark_eV": -1.1}, "La 4f": {"electrons_per_atom": 0.2, "centre_eV": -2.01, "lower_mark_eV": -4.9, "upper_mark_eV": -0.5}, "Sc 3d": {"electrons_per_atom": 1.1, "centre_eV": -3.19, "lower_mark_eV": -5.7, "upper_mark_eV": -1.1}, "B 2p": {"electrons_per_atom": 1.0, "centre_eV": -4.41, "lower_mark_eV": -5.2, "upper_mark_eV": -3.1}, "O 2p": {"electrons_per_atom": 4.9, "centre_eV": -2.72, "lower_mark_eV": -5.6, "upper_mark_eV": -0.7}}, "shares_within_0.3_eV_of_the_valence_band_top_percent": {"O 2p": 95, "Sc 3d": 2, "La 5d": 1, "B 2p": 1, "the rest": 2}, "shares_within_0.3_eV_of_the_conduction_band_bottom_percent": {"La 4f": 69, "Sc 3d": 26, "O 2p": 2, "La 5d": 2, "B 2p": 1, "the rest": 1}, "shares_of_the_highest_filled_state_percent": {"O 2p": 97, "Sc 3d": 1, "the rest": 2}, "shares_of_the_lowest_empty_state_percent": {"Sc 3d": 58, "La 4f": 35, "O 2p": 3, "La 5d": 2, "the rest": 2}}, "ground_state": {"method": "r²SCAN", "program": "our DFT code", "energy_above_hull_meV_per_atom": 0, "magnetic_order": "none"}, "run_times": {"this_property": ["Our DFT code, r²SCAN single point with density of states (40 atoms, 75 k-points, 500-point k-mesh for the density of states): 1.7 min on 16 vCPUs (AMD EPYC)."]}}